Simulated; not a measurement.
{"layers_of": "Cp", "formula": "C5H5", "series": "Only the coverage changes.", "abbreviations": {"Cp": "cyclopentadienyl, C5H5"}, "face": "Ir(111)", "about": "Part of a network of reactions for the thermal atomic layer deposition of Ir on itself. The slab was cut from the crystal at rev-vdW-DF2's lattice (a = 3.859 Å), and is 11.1 Å thick, with its lowest 67% of atoms held. In rev-vdW-DF2's tests of this slab with Cl, CO and an adatom, a finer k-mesh than the energies' moved an energy of adsorption by up to 0.02 eV (1.0%), a wider cell (where the site was the same) by 0.05 eV (2.3%), and more held layers by 0.06 eV (2.9%), where the percentages are of those energies' mean size.", "method": "Plane-wave PAW DFT in our DFT code. rev-vdW-DF2 made the structures and vibrations, from starts that learned potentials proposed, and r²SCAN+rVV10, optB88-vdW and RPBE are single points on those structures. optB88-vdW is close kin to rev-vdW-DF2, so their agreement shows little. RPBE has no dispersion, so it binds large fragments too weakly, to the slab and to each other. A star marks what is adsorbed. Energies are electronic, with no zero-point energy unless they say so. PET-MAD ran with D3 dispersion. The slab is Ir150, with its lowest 100 atoms held, in a cell of 1.61 nm² by 30 Å, with a dipole correction. Its k-mesh is 2×2 shifted for structures and 3×3 shifted for energies, which are extrapolated from a Gaussian smearing of 0.2 eV. Each energy had a search for lower electronic states. rev-vdW-DF2's also tested for a magnet, and the other methods have spin only where it found one. Each layer is the lowest that was found with every copy whole and touching the slab, and with no atom of the slab over about 1.8 Å from its site. It has to repeat with the cell, so an order that doesn't fit is missed. Copies may not come within bonding distance, of about 1.25 single bonds, except by metal, Si or B atoms, or as bare P. Nothing here tests a layer against breaking up, or against a compound of the film. The cell holds only a few copies, and some counts can't pack evenly in it. So where the binding jumps, and by how much, depends on the cell as well as on the ligand. ", "known_errors": ["Against 9 binding energies of H, O and small molecules on Ru, Rh and Ir, derived from measurements, the mean absolute error was 0.33 eV (29% of the mean size) in rev-vdW-DF2, 0.49 (43%) in r²SCAN+rVV10, 0.33 (29%) in optB88-vdW and 0.29 (25%) in RPBE. In rev-vdW-DF2, all of them were too strong. RPBE's error is mostly that of NH₃ and two alkanes, which it binds too weakly or not at all. In rev-vdW-DF2, 7 differences between them of over 0.2 eV (0.61 on average) were 25% off, and 100% had the right sign. So rev-vdW-DF2 missed our pass mark (0.2 eV and 25%, with differences under 50% off and 85% right in sign). Trends between faces are barely tested. No measured case had a halogen, a precursor or a large ligand, or was on Mo or a compound.", "Against the 7 densest layers seen in vacuum on Ru and Rh, the mean absolute error was 0.10 of a layer (17% of the mean size) in rev-vdW-DF2, 0.14 (23%) in r²SCAN+rVV10, 0.10 (17%) in optB88-vdW and 0.08 (14%) in RPBE. Ours end where one more molecule binds by under 30 kT, partly at assumed temperatures, and Cl's and Br's were 56% and 31% too dense in rev-vdW-DF2, though slow sticking may limit the measured ones. Against 2 measured falls of binding with coverage on Ru, the mean absolute error was 0.18 eV (41% of the mean size) in rev-vdW-DF2, 0.15 (34%) in r²SCAN+rVV10, 0.18 (40%) in optB88-vdW and 0.07 (16%) in RPBE. So rev-vdW-DF2 met our pass mark (20% in the layers, and 0.2 eV and 50% in the falls). No measured case was of a large ligand, or on Mo or a compound.", "For 42 random fragments and faces, a search twice as long from another seed differed by 0.010 eV a copy on average over 216 counts (4% of their mean change with coverage), and 0.24 at worst, where no atom of the slab had moved by over 0.8 Å. Where one had, it was 0.037 eV a copy on average over 69 counts (11% of their mean change with coverage), and 0.23 at worst.", "In 54 random cases with no spin in the narrower cells, VASP's r²SCAN+rVV10 gave the changes in a copy's mean energy with coverage within 0.011 eV of this program's on average (2.4% of their mean size), and 0.05 eV at worst."], "search": "At each count the learned potential PET-MAD began 64 to 128 relaxations, of ordered and random arrangements and of changes to the lowest. Another learned potential also ranked the lowest, with short anneals. DFT relaxed up to 4 of each count, and a lower one may exist.", "reaction": "5 CH4(g) → (Cp)* + 7.5 H2(g)", "how_to_read": "A further copy's energy is the mean for those added since the row before. Structures have z from the clean slab's highest atom, and leave out H. Distances between copies leave out H.", "clean_face_in_rev-vdW-DF2": {"sides_Å": [[13.64, 0.0], [-6.82, 11.82]], "repeats_of_its_smallest_cell": 25, "work_function_eV": 5.75, "highest_atoms_Å": "Ir 0.00 0.00 -2.18; Ir -1.36 2.36 -2.18; Ir -2.73 4.72 -2.18; Ir -4.09 7.09 -2.18; Ir -5.45 9.45 -2.18; Ir 2.73 0.00 -2.18; Ir 1.37 2.36 -2.18; Ir 0.00 4.72 -2.18; Ir -1.36 7.09 -2.18; Ir -2.73 9.45 -2.18; Ir 5.46 0.00 -2.18; Ir 4.10 2.36 -2.18; Ir 2.73 4.72 -2.18; Ir 1.37 7.09 -2.18; Ir 0.00 9.45 -2.18; Ir 8.19 0.00 -2.18; Ir 6.82 2.36 -2.18; Ir 5.46 4.72 -2.18; Ir 4.10 7.09 -2.18; Ir 2.73 9.45 -2.18; Ir 10.92 0.00 -2.18; Ir 9.55 2.36 -2.18; Ir 8.19 4.72 -2.18; Ir 6.82 7.09 -2.18; Ir 5.46 9.45 -2.18; Ir 0.00 1.57 0.00; Ir -1.36 3.94 0.00; Ir -2.73 6.30 0.00; Ir -4.09 8.66 0.00; Ir -5.46 11.03 0.00; Ir 2.73 1.57 0.00; Ir 1.37 3.94 0.00; Ir 0.00 6.30 0.00; Ir -1.36 8.66 0.00; Ir -2.73 11.03 0.00; Ir 5.46 1.57 0.00; Ir 4.09 3.94 0.00; Ir 2.73 6.30 0.00; Ir 1.37 8.66 0.00; Ir 0.00 11.03 0.00; Ir 8.19 1.57 0.00; Ir 6.82 3.94 0.00; Ir 5.46 6.30 0.00; Ir 4.09 8.66 0.00; Ir 2.73 11.03 0.00; Ir 10.92 1.57 0.00; Ir 9.55 3.94 0.00; Ir 8.19 6.30 0.00; Ir 6.82 8.66 0.00; Ir 5.46 11.03 0.00"}, "layers": [{"copies": 1, "per_nm²": 0.6, "each_further_copy_eV": {"rev-vdW-DF2": 3.61, "r²SCAN+rVV10": 4.0, "optB88-vdW": 3.75, "RPBE": 5.57, "range": "1.96 eV, 46% of their mean size (0.39 eV without RPBE)", "signs": "agree"}, "in_rev-vdW-DF2": {"copies_by_their_bonds": {"C to 1 Ir (×5)": 1}, "bonds_to_the_slab_Å": {"C–Ir": "2.13 to 2.22"}, "mean_bader_charge_e": -0.05, "work_function_eV": 5.04, "largest_move_of_a_slab_atom_Å": 0.18, "structure_Å": "C 0.67 3.33 2.19; C 2.07 3.63 2.23; C 2.82 2.34 2.23; C 1.85 1.28 2.19; C 0.48 1.85 2.11"}}, {"copies": 2, "per_nm²": 1.2, "each_further_copy_eV": {"rev-vdW-DF2": 3.8, "r²SCAN+rVV10": 4.2, "optB88-vdW": 3.93, "RPBE": 5.8, "range": "2.00 eV, 45% of their mean size (0.40 eV without RPBE)", "signs": "agree"}, "mean_of_all_copies_eV": {"rev-vdW-DF2": 3.71, "r²SCAN+rVV10": 4.1, "optB88-vdW": 3.84, "RPBE": 5.68}, "in_rev-vdW-DF2": {"copies_by_their_bonds": {"C to 1 Ir (×5)": 2}, "bonds_to_the_slab_Å": {"C–Ir": "2.13 to 2.21"}, "to_the_nearest_other_copy_Å": "3.72", "mean_bader_charge_e": -0.12, "work_function_eV": 4.5, "largest_move_of_a_slab_atom_Å": 0.19, "structure_Å": "C 5.96 8.38 2.19; C 6.93 9.44 2.23; C 6.19 10.74 2.23; C 4.78 10.44 2.19; C 4.58 8.96 2.11; C 1.54 4.82 2.19; C 1.98 3.46 2.23; C 3.46 3.45 2.23; C 3.91 4.81 2.19; C 2.73 5.73 2.11"}}, {"copies": 3, "per_nm²": 1.9, "each_further_copy_eV": {"rev-vdW-DF2": 4.02, "r²SCAN+rVV10": 4.45, "optB88-vdW": 4.14, "RPBE": 5.98, "range": "1.96 eV, 42% of their mean size (0.43 eV without RPBE)", "signs": "agree"}, "mean_of_all_copies_eV": {"rev-vdW-DF2": 3.81, "r²SCAN+rVV10": 4.22, "optB88-vdW": 3.94, "RPBE": 5.78}, "in_rev-vdW-DF2": {"copies_by_their_bonds": {"C to 1 Ir (×5)": 3}, "bonds_to_the_slab_Å": {"C–Ir": "2.13 to 2.20"}, "to_the_nearest_other_copy_Å": "4.54", "mean_bader_charge_e": -0.16, "work_function_eV": 4.04, "largest_move_of_a_slab_atom_Å": 0.19, "structure_Å": "C -6.34 8.95 2.11; C -4.96 8.37 2.18; C -3.99 9.43 2.23; C -4.73 10.73 2.22; C -6.14 10.43 2.18; C 0.86 6.01 2.18; C -0.10 7.08 2.22; C 0.64 8.37 2.22; C 2.05 8.06 2.18; C 2.24 6.58 2.10; C 6.82 3.38 2.11; C 5.64 2.47 2.18; C 6.07 1.10 2.23; C 7.56 1.10 2.23; C 8.01 2.47 2.19"}}, {"copies": 4, "per_nm²": 2.5, "each_further_copy_eV": {"rev-vdW-DF2": 4.09, "r²SCAN+rVV10": 4.51, "optB88-vdW": 4.21, "RPBE": 6.35, "range": "2.26 eV, 47% of their mean size (0.42 eV without RPBE)", "signs": "agree"}, "mean_of_all_copies_eV": {"rev-vdW-DF2": 3.88, "r²SCAN+rVV10": 4.29, "optB88-vdW": 4.01, "RPBE": 5.92}, "in_rev-vdW-DF2": {"copies_by_their_bonds": {"C to 1 Ir (×5)": 4}, "bonds_to_the_slab_Å": {"C–Ir": "2.13 to 2.20"}, "to_the_nearest_other_copy_Å": "3.60 to 3.72", "mean_bader_charge_e": -0.22, "work_function_eV": 3.79, "largest_move_of_a_slab_atom_Å": 0.2, "structure_Å": "C 6.73 3.11 2.22; C 7.68 4.18 2.18; C 9.06 3.63 2.09; C 8.89 2.15 2.18; C 7.49 1.83 2.22; C 3.21 6.61 2.10; C 3.38 8.10 2.17; C 4.78 8.43 2.22; C 5.55 7.16 2.22; C 4.61 6.07 2.18; C 0.17 2.45 2.18; C 0.61 1.08 2.22; C 2.10 1.08 2.22; C 2.54 2.45 2.18; C 1.35 3.36 2.10; C -0.69 8.09 2.18; C -2.10 8.37 2.22; C -2.83 7.07 2.22; C -1.85 6.02 2.17; C -0.48 6.61 2.09"}}, {"copies": 5, "per_nm²": 3.1, "each_further_copy_eV": {"rev-vdW-DF2": 5.94, "r²SCAN+rVV10": 6.3, "optB88-vdW": 6.18, "RPBE": 8.73, "range": "2.79 eV, 41% of their mean size (0.36 eV without RPBE)", "signs": "agree"}, "mean_of_all_copies_eV": {"rev-vdW-DF2": 4.29, "r²SCAN+rVV10": 4.69, "optB88-vdW": 4.44, "RPBE": 6.48}, "in_rev-vdW-DF2": {"copies_by_their_bonds": {"C to 1 Ir (×5)": 5}, "bonds_to_the_slab_Å": {"C–Ir": "2.12 to 2.24"}, "to_the_nearest_other_copy_Å": "2.89 to 3.10", "mean_bader_charge_e": -0.26, "work_function_eV": 3.59, "largest_move_of_a_slab_atom_Å": 0.24, "structure_Å": "C 1.86 -0.53 2.08; C 2.11 0.94 2.18; C 3.54 1.17 2.21; C 4.22 -0.15 2.21; C 3.21 -1.16 2.14; C 3.33 6.58 2.15; C 4.72 6.04 2.11; C 4.51 4.55 2.20; C 3.12 4.24 2.15; C 2.39 5.51 2.13; C 7.39 4.28 2.19; C 8.86 4.34 2.21; C 9.38 3.00 2.16; C 8.23 2.05 2.05; C 7.02 2.89 2.11; C -0.65 5.87 2.18; C -2.12 5.87 2.20; C -2.58 7.23 2.17; C -1.40 8.14 2.08; C -0.21 7.24 2.14; C 4.32 9.31 2.07; C 3.11 10.17 2.20; C 3.52 11.54 2.22; C 5.00 11.59 2.17; C 5.47 10.24 2.10"}}, {"copies": 6, "per_nm²": 3.7, "each_further_copy_eV": {"rev-vdW-DF2": 7.01, "r²SCAN+rVV10": 7.83, "optB88-vdW": 6.65, "RPBE": 8.4, "range": "1.75 eV, 23% of their mean size (1.18 eV without RPBE)", "signs": "agree"}, "mean_of_all_copies_eV": {"r²SCAN+rVV10": 5.22, "optB88-vdW": 4.81, "RPBE": 6.8}, "in_rev-vdW-DF2": {"copies_by_their_bonds": {"C to 1 Ir (×5)": 4, "C to 1 Ir": 2}, "bonds_to_the_slab_Å": {"C–Ir": "2.10 to 2.29"}, "to_the_nearest_other_copy_Å": "2.87 to 3.34", "mean_bader_charge_e": -0.23, "work_function_eV": 4.03, "largest_move_of_a_slab_atom_Å": 0.22, "structure_Å": "C 0.12 10.03 4.27; C -1.12 10.78 4.26; C -1.20 11.48 3.09; C 0.03 11.25 2.29; C 0.80 10.28 3.11; C 6.12 8.57 2.19; C 4.66 8.91 2.10; C 4.63 10.39 2.14; C 5.97 10.91 2.18; C 6.89 9.77 2.18; C -1.77 8.34 2.06; C -3.13 8.92 2.17; C -4.09 7.87 2.22; C -3.36 6.57 2.21; C -1.96 6.87 2.14; C 5.04 4.37 2.04; C 5.63 5.75 1.99; C 7.14 5.65 2.05; C 7.41 4.21 2.11; C 6.20 3.46 2.10; C 0.68 3.46 2.16; C 2.09 3.69 2.21; C 2.78 2.37 2.24; C 1.77 1.35 2.20; C 0.43 1.99 2.09; C 9.57 1.29 3.03; C 9.18 2.18 3.99; C 10.03 3.35 3.91; C 10.94 3.16 2.90; C 10.74 1.82 2.29"}}, {"copies": 7, "per_nm²": 4.3, "each_further_copy_eV": {"rev-vdW-DF2": 6.87, "r²SCAN+rVV10": 7.45, "optB88-vdW": 6.81, "RPBE": 9.09, "range": "2.28 eV, 30% of their mean size (0.64 eV without RPBE)", "signs": "agree"}, "mean_of_all_copies_eV": {"rev-vdW-DF2": 5.05, "r²SCAN+rVV10": 5.53, "optB88-vdW": 5.1, "RPBE": 7.13}, "in_rev-vdW-DF2": {"copies_by_their_bonds": {"C to 1 Ir (×5)": 4, "C to 1 Ir": 3}, "bonds_to_the_slab_Å": {"C–Ir": "2.10 to 2.33"}, "to_the_nearest_other_copy_Å": "2.87 to 3.21", "mean_bader_charge_e": -0.23, "work_function_eV": 4.06, "largest_move_of_a_slab_atom_Å": 0.23, "structure_Å": "C -0.73 10.65 4.56; C -1.95 11.25 4.06; C -1.69 11.76 2.82; C -0.28 11.50 2.43; C 0.25 10.78 3.61; C 6.50 9.50 2.59; C 5.51 10.59 2.45; C 5.80 11.45 3.60; C 6.89 10.97 4.28; C 7.35 9.78 3.64; C -1.93 8.48 2.07; C -3.34 8.95 2.13; C -4.20 7.83 2.17; C -3.38 6.59 2.20; C -2.01 7.00 2.17; C 5.12 4.47 2.06; C 5.80 5.83 1.99; C 7.29 5.64 2.04; C 7.49 4.18 2.09; C 6.23 3.51 2.11; C 0.64 3.31 2.16; C 2.04 3.59 2.21; C 2.78 2.30 2.23; C 1.81 1.25 2.16; C 0.44 1.84 2.06; C 9.58 1.15 2.89; C 9.14 1.93 3.93; C 9.95 3.13 3.97; C 10.85 3.08 2.94; C 10.70 1.81 2.22; C 1.65 6.77 2.15; C 1.20 8.16 2.15; C 2.37 8.98 2.10; C 3.59 8.16 2.07; C 3.08 6.76 2.15"}}, {"copies": 8, "per_nm²": 5.0, "each_further_copy_eV": {"rev-vdW-DF2": 11.44, "r²SCAN+rVV10": 12.24, "optB88-vdW": 11.45, "RPBE": 13.93, "range": "2.49 eV, 20% of their mean size (0.80 eV without RPBE)", "signs": "agree"}, "mean_of_all_copies_eV": {"rev-vdW-DF2": 5.85, "r²SCAN+rVV10": 6.37, "optB88-vdW": 5.89, "RPBE": 7.98}, "in_rev-vdW-DF2": {"copies_by_their_bonds": {"C to 1 Ir": 3, "C to 1 Ir (×5)": 3, "C to 1 Ir (×2); C to 3 Ir; H to 1 Ir": 1, "C to 1 Ir (×3)": 1}, "bonds_to_the_slab_Å": {"C–Ir": "2.08 to 2.48", "H–Ir": "1.79"}, "to_the_nearest_other_copy_Å": "2.55 to 2.92", "mean_bader_charge_e": -0.24, "work_function_eV": 4.11, "largest_move_of_a_slab_atom_Å": 0.71}}], "denser_layers": "The search stopped once further copies bound over 3.5 eV more weakly than a lone one on PET-MAD. Beyond 7 in the cell further copies bind over 3.5 eV more weakly than a lone one in rev-vdW-DF2, so those rows are forced packings. A real layer may saturate well before that.", "lower_structures": ["In rev-vdW-DF2, with 8 in the cell, a start in which a copy rose out of contact with the slab ended 4.36 eV a cell lower, so that layer is at best metastable."], "whether_the_methods_agree_on_further_copies": {"margin_eV": 0.05, "on_each_member's_sign": {"agree": 8, "disagree": 0}, "on_each_pair's_order": {"agree": 26, "disagree": 2}}, "run_times": ["a search for a fragment's layers with the learned potential PET-MAD (230 atoms): 4,885 s on 16 vCPUs (AMD EPYC).", "anneals by molecular dynamics, and relaxations with a learned potential, and not DFT, 8 runs (160 to 230 atoms): 140 to 169 s each on one shared H100.", "relaxations with a learned potential, and not DFT, 8 runs (160 to 230 atoms): 1 to 4 s each on one shared H100.", "rev-vdW-DF2 relaxation of a slab in our DFT code, 32 runs (150 to 230 atoms): 177 to 3,588 s each on 16 vCPUs (AMD EPYC, Intel Xeon).", "a run of our DFT code that needed more memory, 6 runs (150 to 200 atoms): 260 to 393 s each on 16 vCPUs (AMD EPYC).", "rev-vdW-DF2 single point on a slab in our DFT code, with a search for lower electronic states, 9 runs (150 to 230 atoms): 864 to 1,343 s each on 32 vCPUs (AMD EPYC).", "r²SCAN+rVV10 single point on a slab in our DFT code, with a search for lower electronic states, 6 runs (150 to 200 atoms): 475 to 1,122 s each on 16 vCPUs (AMD EPYC, Intel Xeon).", "optB88-vdW single point on a slab in our DFT code, with a search for lower electronic states, 6 runs (150 to 200 atoms): 189 to 358 s each on 16 vCPUs (AMD EPYC).", "RPBE single point on a slab in our DFT code, with a search for lower electronic states, 6 runs (150 to 200 atoms): 123 to 300 s each on 16 vCPUs (AMD EPYC).", "rev-vdW-DF2 single point on a slab in our DFT code, with a search for lower electronic states (150 atoms): 111 s on 16 vCPUs (AMD EPYC).", "r²SCAN+rVV10 single point on a slab in our DFT code, with a search for lower electronic states, 3 runs (210 to 230 atoms): 492 to 556 s each on 32 vCPUs (AMD EPYC).", "optB88-vdW single point on a slab in our DFT code, with a search for lower electronic states, 3 runs (210 to 230 atoms): 167 to 238 s each on 32 vCPUs (AMD EPYC).", "RPBE single point on a slab in our DFT code, with a search for lower electronic states, 3 runs (210 to 230 atoms): 155 to 165 s each on 32 vCPUs (AMD EPYC)."]}